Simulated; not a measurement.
{"title": "Dissociative adsorption, on bare Mo(110): Ni(CO)₄ dissociates at its bond to CO", "sort": "dissociative adsorption", "process": "Steps of this sort occur in chemical vapour and atomic layer deposition. These molecules and this surface are one of many combinations that were calculated for comparison, and need not be a working process.", "equation": "Ni(CO)₄ → Ni(CO)₃* + CO*", "notation": "A star marks what is bound to the surface. CO is carbonyl.", "surface": "bare Mo(110)", "molecules": ["Ni(CO)₄, tetracarbonylnickel"], "series": [{"series": "on several surfaces: Ni(CO)₄ dissociates at its bond to CO", "what_changes": "the surface", "here": "bare Mo(110)"}], "method": {"slab": "The slab was cut from the bulk crystal, with 4 atomic layers. The lowest 2 are held at the bulk's places. The cell has r²SCAN+rVV10's own lattice constants. For this record DFT relaxed all but the 32 held atoms of the slab's 64 (Mo₆₄), in a periodic cell of 10.89 by 10.89 Å at 109° (1.12 nm²) that is 27.5 Å high.", "dft": "Plane-wave PAW DFT in our DFT code, with a cutoff of 540 eV (around which the plane waves fade out), a 3×3 mesh of k-points centred on Γ, Gaussian smearing of 0.2 eV and a dipole correction. Each gas is one molecule in a box, at the same cutoff. Structures were converged on r²SCAN+rVV10's own forces, to 0.03 eV/Å unless a doubt says otherwise, by our optimiser, in which a learned potential only chooses the next point. Each energy is then a single point with a search for lower electronic states, magnetic ones included. The values in rev-vdW-DF2 and RPBE are such single points on r²SCAN+rVV10's structures, and not those methods' own minima or saddles. RPBE has no dispersion term, so can put a state that dispersion binds, as it does a large adsorbed molecule, far too high.", "search": "Paths were searched with the potential PET-MAD (PET-MAD-S 1.6, learned from r²SCAN without spin), with D3(BJ) added. From 6 choices of reacting atoms it relaxed 302 poses with the bonds half made, tried to climb from 50 of them to saddles, and drove the bonds from 30 other starts, and found 38 paths, repeats included. The choices were of these sorts: over one Mo atom; with the molecule's Ni brought to a Mo atom bonded to ten Mo, and its C to a Mo atom bonded to ten Mo; with only the ligand brought to a Mo atom bonded to ten Mo. A second learned potential made 151 further searches for saddles and relaxed 200 poses of the adsorbed gas. One of the lowest paths was then tried in DFT. A lower path, or another reaction altogether, may exist. Any barrier between the gas and the path's start wasn't searched for in DFT.", "zero_point_terms": "They are harmonic, from the vibrations of 10 atoms at and around the reacting bonds, with all the others held. Each is for r²SCAN+rVV10's own states, and needn't suit a method whose value is between others.", "warnings": "The optimiser's points go through the program's interface for dynamics, which can warn of a trajectory's energy whenever the search jumps to an unrelated structure. A real change of electronic state at a given structure shows against its single point, and is then listed as a doubt."}, "known_errors": ["This sort of step missed our check against measurements. Against 10 barriers from the gas to the dissociation of H₂, CH₄ and NH₃ on elemental metals, derived from experiments, r²SCAN+rVV10 was off by 0.34 eV on average (55% of their mean size), and too low in 9. Of 24 differences over 0.3 eV between those cases, r²SCAN+rVV10 had the right sign in 24, and was off by 0.26 eV (35%) on average. Most of the references are for a rigid face, where ours relaxes. That of H₂ on Ru is on the way in from the gas, where ours is a later saddle. No precursor was checked.", "In 97 random steps of this kind, searched with one potential, a second search with twice the tries found a path more than 0.1 eV lower, or one with no barrier, in 16, where barriers averaged 0.9 eV. Three slower ones hadn't ended, and neither search can find a mechanism that wasn't among its routes.", "On our structures, mostly of non-metals, VASP's single points repeated 133 of r²SCAN+rVV10's barriers to 0.008 eV on average (1% of their mean size), and 159 reaction energies to 0.012 eV (1%). A finer k-mesh moved such values by under 0.01 eV on average (under 1%), and by 0.17 eV at most.", "Energies are electronic ones, extrapolated to no smearing, with no zero-point, thermal or entropy terms and no spin–orbit coupling. They hold for this slab and coverage, and the slab's size wasn't varied for this case."], "reacting_bonds": {"site_and_mechanism": "with only the ligand brought to a Mo atom bonded to ten Mo (as the search began, since a pair that it drew together doesn't meet on the path)", "bonds_to_break": ["Ni65–C68"], "pairs_that_the_search_drew_together": ["C68–Mo52"]}, "outcome": "No barrier was found along this path. DFT followed it downhill to the reacted state. It starts 0.41 eV below the reactants apart, with the gas's nearest atom 3.8 Å from one of the surface's. The gas can also stay whole, as the adsorbed complex, and the barrier from that is unknown.", "values": [{"quantity": "barrier from the path's start to its end", "definition": "No saddle was found, in r²SCAN+rVV10. The other methods didn't test that.", "eV": {"r²SCAN+rVV10": 0.0}}, {"quantity": "adsorption energy", "definition": "The energy of the adsorbed complex less that of the reactants apart. It's negative where the gas binds, before it reacts. Only places near the reacting sites were searched.", "eV": {"r²SCAN+rVV10": -5.07, "rev-vdW-DF2": -4.6, "RPBE": -2.49}, "agreement": "The slab's 2 methods with dispersion agree on the sign, and span 0.47 eV, or 9% of r²SCAN+rVV10's value. RPBE, without dispersion, has the same sign as r²SCAN+rVV10.", "zero_point_term_to_add_eV": {"r²SCAN+rVV10": -0.06}}, {"quantity": "reaction energy", "definition": "The energy of the path's end less that of the reactants apart. It's negative where the step releases energy. The product is the minimum in which this path ends, and may not be the lowest.", "eV": {"r²SCAN+rVV10": -4.92, "rev-vdW-DF2": -4.43, "RPBE": -2.57}, "agreement": "The slab's 2 methods with dispersion agree on the sign, and span 0.49 eV, or 10% of r²SCAN+rVV10's value. RPBE, without dispersion, has the same sign as r²SCAN+rVV10.", "zero_point_term_to_add_eV": {"r²SCAN+rVV10": -0.07}}, {"quantity": "reaction energy to the lowest product found", "definition": "The same equation's energy, to the lowest product of a separate search over sites and conformers, which a learned potential proposed and DFT relaxed. No path to that product was calculated. This case's series take this value. Its route or site, before it relaxed: with only the ligand brought to a Mo atom bonded to ten Mo. In it Ni65 is bonded to C72, C70, C66, Mo64, Mo52 and Mo63; C68 is bonded to O69, Mo56, Mo51 and Mo55.", "eV": {"r²SCAN+rVV10": -5.26, "rev-vdW-DF2": -4.72, "RPBE": -2.77}, "agreement": "The slab's 2 methods with dispersion agree on the sign, and span 0.54 eV, or 10% of r²SCAN+rVV10's value. RPBE, without dispersion, has the same sign as r²SCAN+rVV10."}], "notes": ["DFT's first path had no barrier, and ended on the surface, before anything left, at -4.92 eV from the reactants apart in r²SCAN+rVV10. It then tried the proposed paths whose products the potential put lower. That gave a path whose saddles and end reach -4.91 eV, and whose last energy, with any further reactions, is -4.96 eV. It was less sound or not clearly better, so this record gives the first. The first's last energy is -4.92 eV."], "states": {"about": "All of these are r²SCAN+rVV10's, unless a key names another method. An atom's number is its place in the cell, and a bonded neighbour is any atom within about 1.3 times the sum of the covalent radii, which at a saddle can be a mere contact. Energies count from the surface before the step, with any arriving gas far away. Stiff vibrations are the harmonic ones above 1300 cm⁻¹, of the atoms around the reacting bonds alone. Where a molecule has no bound empty level, its LUMO is a state of its box. A d band's centre is taken from 10 eV below the Fermi level to 5 eV above. The dipole is the whole cell's, and is positive where its positive end is on top.", "in_order": [{"state": "the surface before the step", "is": "a minimum", "bonded_neighbours_Å": {"Mo52": "10 Mo at 2.65 to 3.14"}, "bader_charges_e": {"Mo52": -0.07}, "work_function_eV": 4.74, "d_band_centres_from_the_fermi_level_eV": {"Mo52": -0.34}, "dipole_e_Å": 0.08}, {"state": "the arriving gas", "is": "a molecule of NiC₄O₄", "lengths_Å": {"Ni65–C68": 1.79}, "stiff_vibrations_per_cm": [2095, 2095, 2096, 2170], "bonded_neighbours_Å": {"Ni65": "C72 1.79, C68 1.79, C70 1.79, C66 1.79", "C68": "O69 1.14, Ni65 1.79"}, "bader_charges_e": {"Ni65": 0.61, "C68": 1.03}, "homo_lumo_gap_eV": {"r²SCAN+rVV10": 4.84}}, {"state": "the adsorbed complex", "is": "a minimum off the path, the lowest that was found with the gas whole, which may lie at another site", "energy_eV": -5.07, "lengths_Å": {"Ni65–C68": 1.91, "C70–Mo52": 2.1, "C66–Mo49": 2.14}, "stiff_vibrations_per_cm": [1403, 2116], "bonded_neighbours_Å": {"Mo49": "C66 2.14, C70 2.42, Ni65 2.67, 10 Mo at 2.72 to 3.23", "Mo52": "C70 2.10, C68 2.19, Ni65 2.56, 10 Mo at 2.61 to 3.21", "Ni65": "C72 1.78, C68 1.91, C70 1.92, C66 1.92, Mo52 2.56, Mo49 2.67, Mo64 2.72", "C66": "O67 1.25, Ni65 1.92, Mo49 2.14, Mo61 2.20, Mo64 2.48", "C68": "O69 1.33, Ni65 1.91, Mo52 2.19, Mo63 2.20, Mo64 2.21", "C70": "O71 1.32, Ni65 1.92, Mo52 2.10, Mo53 2.20, Mo49 2.42, Mo56 2.66"}, "bader_charges_e": {"Mo49": 0.48, "Mo52": 0.37, "Ni65": 0.49, "C66": 0.14, "C68": -0.11, "C70": -0.08, "sum over the atoms from the gas": -3.12}, "work_function_eV": 5.08, "dipole_e_Å": -0.16, "other_bonds_since_the_reactants": "Mo49–Ni65, Mo49–C66, Mo49–C70, Mo51–O69, Mo52–Ni65, Mo52–C70, Mo53–C70, Mo53–O71 and 9 more formed"}, {"state": "the path's start", "is": "no minimum, but the point from which DFT's free relaxation began, as the potential's search placed it", "energy_eV": -0.41, "lengths_Å": {"Ni65–C68": 1.8, "C68–Mo52": 3.99}}, {"state": "the path's end", "is": "a minimum", "energy_eV": -4.92, "lengths_Å": {"Ni65–C68": 3.4, "C68–Mo52": 4.83}, "stiff_vibrations_per_cm": [1415, 1495, 2091], "bonded_neighbours_Å": {"Mo52": "C70 2.12, C66 2.42, Ni65 2.40, 10 Mo at 2.63 to 3.21", "Ni65": "C72 1.77, C70 1.90, C66 2.03, Mo52 2.40, Mo63 2.73, Mo64 2.87, Mo51 3.04", "C68": "O69 1.26, Mo63 1.96, Mo58 2.25, Mo59 2.34"}, "bader_charges_e": {"Mo52": 0.38, "Ni65": 0.28, "C68": 0.09, "sum over the atoms from the gas": -2.91}, "work_function_eV": 5.22, "dipole_e_Å": -0.25, "other_bonds_since_the_reactants": "Mo49–C66, Mo49–O67, Mo51–Ni65, Mo51–C70, Mo52–Ni65, Mo52–C66, Mo52–C70, Mo56–C70 and 9 more formed"}]}, "structures": {"about": "Positions in Å of the reacting groups and the atoms that hold them, with the vacuum along +z. The slab is periodic in its plane, so two bonded atoms may be printed a cell apart. The minima and saddles are r²SCAN+rVV10's.", "the path's start": "Mo49 3.63 5.14 12.59; Mo51 5.45 0.00 12.59; Mo52 4.54 2.57 12.59; Mo56 7.26 2.57 12.59; Mo58 0.91 -2.57 12.59; Mo59 0.00 0.00 12.59; Mo63 2.72 0.00 12.59; Mo64 1.82 2.57 12.59; Ni65 5.45 3.44 17.10; C66 5.00 5.10 16.57; O67 4.71 6.16 16.29; C68 4.24 2.23 16.56; O69 3.46 1.44 16.27; C70 7.10 2.99 16.55; O71 8.16 2.70 16.26; C72 5.45 3.43 18.90; O73 5.45 3.42 20.04", "the path's end": "Mo49 3.63 5.11 12.71; Mo51 5.43 -0.05 12.62; Mo52 4.58 2.57 12.52; Mo56 7.24 2.54 12.69; Mo58 0.92 -2.61 12.63; Mo59 -0.09 0.01 12.66; Mo63 2.69 -0.02 12.65; Mo64 1.82 2.58 12.68; Ni65 3.77 1.61 14.56; C66 3.00 3.44 14.13; O67 3.33 4.51 14.74; C68 1.59 -0.93 13.98; O69 0.55 -1.36 14.55; C70 5.62 1.94 14.25; O71 6.69 2.00 14.86; C72 3.39 0.95 16.15; O73 3.12 0.51 17.17"}, "run_times": ["search for the step's paths with the learned potential PET-MAD and D3(BJ), 2 runs (73 atoms): 1,942 to 3,892 s each on 16 vCPUs (AMD EPYC).", "first guesses at the step's saddles with the learned potential PET-MAD and D3(BJ), 2 runs (73 atoms): 389 to 396 s each on 16 vCPUs (AMD EPYC).", "searches for saddles and their ends with a learned potential, and not DFT, 6 runs (73 atoms): 6 to 210 s each on one shared H100.", "turning groups about their bonds, with no energies, 2 runs: 2 s each on 4 vCPUs (AMD EPYC).", "relaxations with a learned potential, and not DFT, 3 runs (73 atoms): 22 to 89 s each on one shared H100.", "checks of the proposed structures with the learned potential PET-MAD and D3(BJ), 3 runs (73 atoms): 21 to 127 s each on 8 vCPUs (AMD EPYC, Intel Xeon).", "r²SCAN+rVV10 relaxation in our DFT code, with the learned potential PET-MAD choosing the steps, 13 runs (64 to 73 atoms): 102 to 1,819 s each on 16 vCPUs (AMD EPYC, Intel Xeon).", "r²SCAN+rVV10 single point in our DFT code, with a search for lower electronic states, 18 runs (64 to 73 atoms): 566 to 2,424 s each on 16 vCPUs (AMD EPYC, AMD EPYC 9755, Intel Xeon, Intel Xeon 6975P-C).", "r²SCAN+rVV10 relaxation of a molecule in our DFT code, with the learned potential PET-MAD choosing the steps (9 atoms): 34 s on 8 vCPUs (AMD EPYC).", "r²SCAN+rVV10 single point of a molecule in our DFT code, with a search for lower electronic states (9 atoms): 33 s on 8 vCPUs (AMD EPYC).", "r²SCAN+rVV10 search for saddles and their ends in our DFT code, with the learned potential PET-MAD choosing the steps, 3 runs (73 atoms): 1,675 to 50,331 s each on 16 vCPUs (AMD EPYC, Intel Xeon).", "search for the lowest product with the learned potential PET-MAD and D3(BJ) (73 atoms): 245 s on 16 vCPUs (AMD EPYC).", "rev-vdW-DF2 single point of a molecule in our DFT code, with a search for lower electronic states (9 atoms): 54 s on 8 vCPUs (Intel Xeon).", "RPBE single point of a molecule in our DFT code, with a search for lower electronic states (9 atoms): 12 s on 8 vCPUs (AMD EPYC).", "rev-vdW-DF2 single point in our DFT code, with a search for lower electronic states, 4 runs (64 to 73 atoms): 388 to 1,336 s each on 16 vCPUs (AMD EPYC, Intel Xeon).", "RPBE single point in our DFT code, with a search for lower electronic states, 4 runs (64 to 73 atoms): 416 to 670 s each on 16 vCPUs (AMD EPYC, Intel Xeon).", "r²SCAN+rVV10 force constants by finite differences in our DFT code, 9 runs (64 to 73 atoms): 321 to 8,034 s each on 16 vCPUs (AMD EPYC, AMD EPYC 9755, Intel Xeon, Intel Xeon 6975P-C).", "r²SCAN+rVV10 force constants by finite differences in our DFT code (9 atoms): 457 s on 8 vCPUs (Intel Xeon).", "rev-vdW-DF2 single points on 2 structures in our DFT code, with a search for lower electronic states (73 atoms): 730 s on 16 vCPUs (AMD EPYC).", "RPBE single points on 2 structures in our DFT code, with a search for lower electronic states (73 atoms): 744 s on 16 vCPUs (AMD EPYC).", "rev-vdW-DF2 single points on 3 structures in our DFT code, with a search for lower electronic states (73 atoms): 1,375 s on 16 vCPUs (AMD EPYC).", "RPBE single points on 3 structures in our DFT code, with a search for lower electronic states (73 atoms): 2,247 s on 16 vCPUs (Intel Xeon)."]}